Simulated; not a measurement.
{"formula": "Fe2Pd3Pt4", "space_group": "C2/m", "property": "magnetocrystalline anisotropy and orbital moments", "method": {"name": "r²SCAN with spin–orbit coupling, in the projected form, by second variation, summed by tetrahedra", "program": "dft", "known_error": "On 20 ferromagnetic metals in our tests, given their measured structures and orders, it had the measured easy direction for 16 and the anisotropy constant within a factor of two for 10, but another order can reverse its sign. r²SCAN has no unique form for spins that can tilt. On 60 random magnets with small cells, in the DFT code but with smearing, older PAW data and coarser k-meshes, the spin–orbit part in its multicollinear form, which we trust less, differed from the projected form's by a median of 21%, and had the other sign for 6. In the projected form, second variation came within 10% of self-consistent runs for 56 of the 58 of those that had both."}, "notes": ["The anisotropy field is 2K/M, the magnetic hardness is √(K/μ₀M²), and the bound on the energy product is for a coercivity as large as that field.", "With so heavy an element, second variation can be a third off a self-consistent result.", "The anisotropy is for 0 K, and includes the dipolar energy. We haven't tested the orbital moments against measurements.", "An element's sites are numbered as they come in the structure.", "The remaining notes are on the crystal's structure and ground state.", "r²SCAN puts the magnetic metals Cr, Fe and Co too low in energy beside many of their compounds, so one that has been made can seem unstable, most of all where that element is among its competing phases.", "r²SCAN can give a metal moments that are too large, or that the real one lacks, and can choose the wrong order."], "structure": {"cell": {"a": 8.628, "b": 3.905, "c": 8.206, "beta": 107.91}, "sites": [["Fe", "4i", 0.3326, 0, 0.7801], ["Pd", "2a", 0, 0, 0], ["Pd", "4i", 0.332, 0, 0.4482], ["Pt", "4i", 0.0031, 0, 0.6704], ["Pt", "4i", 0.3333, 0, 0.1105]], "relaxed_in": "r²SCAN", "starting_structure": "a calculated one from the Alexandria database"}, "values": {"anisotropy_constant_MJ_per_m3": 2.62, "anisotropy_energy_meV_per_magnetic_atom": 1.1, "easy_axis": "[1 0 −0.07]", "hard_axis": "[0.35 0 1]", "direction_is_clear_of_the_k_point_error": true, "anisotropy_field_T": 8.3, "magnetic_hardness_parameter": 2.28, "bound_on_the_energy_product_kJ_per_m3": 126, "spin_magnetisation_T": 0.8, "orbital_moments_μB": {"spins along [1 0 −0.07]": {"Fe": 0.083, "Pd1": 0.007, "Pd2": 0.014, "Pt1": 0.095, "Pt2": 0.076}, "spins along b": {"Fe": 0.081, "Pd1": -0.007, "Pd2": 0.012, "Pt1": 0.104, "Pt2": 0.086}}}, "ground_state": {"method": "r²SCAN", "program": "dft", "energy_above_hull_meV_per_atom": 16, "magnetic_order": "ferromagnetic"}, "notes_on_the_results": {"notes": ["Spin–orbit coupling is added to the collinear state by second variation. In r²SCAN the spin moments within atomic spheres are Fe 3.53, Pd1 0.26, Pd2 0.27, Pt1 0.37, Pt2 0.35 μB. The magnetic atoms are taken to be those of Fe.", "The easiest direction is [1 0 −0.07]. Spins along b cost 1.08 meV per magnetic atom more, and along [0.35 0 1], the hardest, 1.44. The barrier between the first two is K = 2.62 MJ/m³, to within about 0.08 from the k-points and how they are summed.", "In meV per magnetic atom, the energy along b less that along [1 0 −0.07] is made of +1.05 from spin–orbit coupling in second variation with smearing, +0.04 from removing the smearing and −0.01 from the dipolar fields between the atoms (without a sample's shape). Half the change in each element's spin–orbit energy is Fe −0.38, Pd −0.18, Pt +1.24. That splits what two elements cause together equally between them, and would add up to the first part if second order were exact. Here the shares add up to +0.67, which is far from it, so they are at best a rough guide to which element causes the anisotropy.", "Orbital moments are means over a site's atoms, projected on orthogonalised (Löwdin) atomic orbitals, in second variation, and positive where parallel to the atom's spin.", "The dipolar part is summed over the spin density of the run without spin–orbit coupling. It leaves out each atom's field on itself, taking an atom to be all the points that lie nearest to it.", "In its projected form, r²SCAN sees the spin density only along the direction that is being tested, so a tilt of the spins away from that direction has no exchange field.", "The finest k-mesh has 8,100 points. The directions' energies are summed on it by tetrahedra, which have no smearing but converge more slowly with the k-mesh. The density, the spin and orbital moments and the elements' shares have a Gaussian smearing of 0.1 eV. The PAW data and the cutoff, of 627 eV, are the defaults of the DFT code."]}, "run_times": {"this_property": ["r²SCAN single point (9 atoms, 300 k-points, spin-polarised): 31 s on 8 vCPUs (Intel Xeon).", "NumPy and SciPy, dipolar sum over the spin density: 4 s on 8 vCPUs (Intel Xeon).", "r²SCAN single point with force-theorem magnetic anisotropy, continued from the converged state, 3 runs (9 atoms, 300 k-points, spin-polarised): from 76 s to 13 min (8,100-point k-mesh for the non-self-consistent bands) on 8 vCPUs (Intel Xeon), summing to 20 min.", "Together these used 2.7 vCPU-hours."]}}